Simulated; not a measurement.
{"formula": "Mg2IrB6", "space_group": "Pbam", "property": "electric field gradients and quadrupole couplings", "method": {"name": "r²SCAN", "program": "dft", "known_error": "These runs use's own PAW data, which differ from the ground state's."}, "notes": ["The gradients are for atoms at rest. Vzz is the tensor's principal value of largest size. A coupling is the size of eQVzz/h, for the isotope's tabulated quadrupole moment Q (Stone, IAEA, INDC(NDS)-0833, 2021). A site's number counts its element's sites in the structure's order.", "Spin–orbit coupling is left out, which can move the gradients at and beside Ir. In our tests it moved some heavy elements' by next to nothing, and Bi's in Bi₂Se₃ by over half."], "caution": "Some of these results are doubtful; see the notes after them.", "structure": {"cell": {"a": 8.836, "b": 11.073, "c": 3.447}, "sites": [["Mg", "4g", 0.055, 0.1273, 0], ["Mg", "4g", 0.1749, 0.4142, 0], ["Ir", "4g", 0.1417, 0.6809, 0], ["B", "4h", 0.0193, 0.2884, 0.5], ["B", "4h", 0.0553, 0.565, 0.5], ["B", "4h", 0.0926, 0.9749, 0.5], ["B", "4h", 0.1302, 0.8192, 0.5], ["B", "4h", 0.2046, 0.2388, 0.5], ["B", "4h", 0.2446, 0.0793, 0.5]], "relaxed_in": "r²SCAN", "starting_structure": "a calculated one from the Open Quantum Materials Database"}, "values": {"sites": {"Mg1": {"Vzz_1e21_V_per_m2": 0.1, "asymmetry": 0.24, "isotope": "25Mg", "quadrupole_coupling_size_MHz": 0.504, "highest_NQR_line_MHz": 0.15}, "Mg2": {"Vzz_1e21_V_per_m2": 0.38, "asymmetry": 0.92, "isotope": "25Mg", "quadrupole_coupling_size_MHz": 1.83, "highest_NQR_line_MHz": 0.491}, "Ir": {"Vzz_1e21_V_per_m2": 4.58, "asymmetry": 0.51, "Vzz_axis": "at 85° to its shortest bond (to B)", "isotope": "191Ir", "quadrupole_coupling_size_MHz": 90.4, "highest_NQR_line_MHz": 47.1}, "B1": {"Vzz_1e21_V_per_m2": 1.32, "asymmetry": 0.29, "isotope": "11B", "quadrupole_coupling_size_MHz": 1.29, "highest_NQR_line_MHz": 0.655}, "B2": {"Vzz_1e21_V_per_m2": 1.48, "asymmetry": 0.19, "isotope": "11B", "quadrupole_coupling_size_MHz": 1.45, "highest_NQR_line_MHz": 0.729}, "B3": {"Vzz_1e21_V_per_m2": 1.77, "asymmetry": 0.07, "isotope": "11B", "quadrupole_coupling_size_MHz": 1.73, "highest_NQR_line_MHz": 0.867}, "B4": {"Vzz_1e21_V_per_m2": 1.64, "asymmetry": 0.4, "isotope": "11B", "quadrupole_coupling_size_MHz": 1.61, "highest_NQR_line_MHz": 0.824}, "B5": {"Vzz_1e21_V_per_m2": 1.51, "asymmetry": 0.44, "isotope": "11B", "quadrupole_coupling_size_MHz": 1.48, "highest_NQR_line_MHz": 0.764}, "B6": {"Vzz_1e21_V_per_m2": 1.32, "asymmetry": 0.36, "isotope": "11B", "quadrupole_coupling_size_MHz": 1.29, "highest_NQR_line_MHz": 0.66}}}, "ground_state": {"method": "r²SCAN", "program": "dft", "energy_above_hull_meV_per_atom": 0, "magnetic_order": "none"}, "notes_on_the_results": {"notes": ["By Löwdin's projections in the DFT code, Ir's d orbitals hold 7.74 electrons, and dxy + dx²−y² − (dxz + dyz)/2 − dz² is −0.18, with z along the axis of Vzz. These counts move charge from anions to cations, so they compare only between sites with like neighbours, and to about 0.03 electron. A positive imbalance makes Vzz more positive, but uneven p orbitals, which aren't counted, often outweigh it.", "The gradient at Ir is less sure than the known error says.", "At Mg1, Mg2, B1, B2, B3, B4, B5 and B6, a coarser mesh of k-points may change the gradient by up to a quarter, or by 0.04 × 10²¹ V/m² where it is small.", "Where the asymmetry is near 1, Vzz's sign and axis say little."]}, "run_times": {"this_property": ["r²SCAN single point with electric field gradients (36 atoms, 320 k-points): 79 s on 4 vCPUs (Intel Xeon).", "r²SCAN single point with electric field gradients on a coarser k-mesh as a check (36 atoms, 162 k-points): 74 s on 4 vCPUs (Intel Xeon).", "r²SCAN single point (36 atoms, 264 k-points): 21 s on 16 vCPUs (AMD EPYC).", "Together these used 16 vCPU-minutes."]}}